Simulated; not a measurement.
{"material": "amorphous Ge₂₈Si₁₀Se₆₂", "family": "selector and phase-change alloys", "design": {"base": "Se", "second": "Ge", "second_percent": 28, "third": "Si", "third_percent": 10, "fourth": null, "fourth_percent": 0}, "nominal_atomic_percent": {"Ge": 28.0, "Se": 62.0, "Si": 10.0}, "method": "One cell of this glass, which learned potentials quenched from the melt and DFT then relaxed. One cell's values scatter about the glass's. The melts were cooled under a load, which was chosen to bring six trial glasses near their measured densities. So fast a quench leaves more disorder than a real glass has, and the composition may really crystallise or unmix. VASP then calculated the cells in r²SCAN+rVV10 at one k-point, without spin. A cell counts as relaxed if no force is over 0.15 eV/Å. A learned potential proposes how the ions follow a strain or a field, and directions in which it slides are pinned. That can leave one cell's modulus a fifth too high. The moduli are Voigt's averages, an upper bound. Neighbours are counted within 0.4 Å of the sum of their covalent radii but not across four-membered rings, and their means are over the atoms. The mean bond length averages each kind of bond's median. The formation energy is from the elements' crystals and molecules, whose runs had their own cutoff and k-meshes, with no correction. The electrons' responses are plain r²SCAN's. The spectrum is of independent electrons on a finer mesh, with the empty bands raised by HSE06's shift. Tauc's line is fitted where α is 100,000 to 400,000 per cm. The index is at 1550 nm, from that spectrum alone. The index leaves out the defects' absorption, below the Tauc gap or under 0.25 eV in r²SCAN. A nearly gapless cell's index can be a fifth from the others'.", "check_against_measurements": {"summary": "Against measurements on chalcogenide films and glasses, this method's mean error, and its root-mean-square error in a change, were: density 3% low and 4% (32 cases, and 1 with no value); Young's modulus 14% low and 20% (32 cases); index 7% high and 11% (18 cases); dielectric constant κ 4% high and 24% (8 cases, and 2 with no value); Tauc gap 22% low and 29% (27 cases). Over amorphous materials of all sorts, they were 1% high and 2% for 50 bond lengths, and 1% high and 13% for 53 coordination numbers. Between like materials the Tauc gap did no better than predicting no change. There were too few cases to judge dielectric constant κ. No formation energy or thermal conductivity was compared.", "properties": {"density": {"bar": "met", "least_change_taken_as_resolved": "10%"}, "Young's modulus": {"bar": "missed, with an error in a change of 20%, against a bar of 13% and 44% for predicting no change", "least_change_taken_as_resolved": "22%"}, "refractive index": {"bar": "missed, with an error in a change of 11%, against a bar of 3.5% and 22% for predicting no change", "least_change_taken_as_resolved": "13%"}, "mean bond length": {"bar": "missed, with an error in a change of 2.7% among films, against a bar of 2% and 22% for predicting no change", "least_change_taken_as_resolved": "4%"}, "mean coordination number": {"bar": "missed, with an error in a change of 13% (15% among films), against a bar of 10% and 69% for predicting no change", "least_change_taken_as_resolved": "17%"}}, "failed": {"Tauc gap, between like materials": "an error in a change of 29%, against a bar of 9% and 24% for predicting no change"}}, "atoms_in_the_cell": {"Ge": 28, "Se": 62, "Si": 10}, "density_g_per_cm3": 4.06, "youngs_modulus_gpa": 18.173, "mean_coordination": 2.74, "mean_bond_length_angstrom": 2.367, "formation_energy_ev_per_atom": -0.249, "static_dielectric_constant": 11.051, "refractive_index": 2.523, "tauc_gap_ev": 1.732, "bulk_modulus_gpa": 14.512, "shear_modulus_gpa": 7.037, "electronic_dielectric_constant": 6.384, "hse06_gap_between_levels_at_gamma_ev": 0.718, "failures": [], "structure_from_the_learned_potential": {"cubic_cell_side_angstrom": 14.264, "positions_angstrom": {"Ge": [[13.504, 10.645, 9.221], [6.851, 8.521, 1.034], [10.326, 5.623, 8.134], [10.654, 9.758, 7.124], [5.332, 9.843, 5.722], [8.412, 7.765, 9.178], [7.098, 11.663, 5.935], [1.146, 11.056, 0.715], [0.849, 4.851, 12.25], [10.63, 11.549, 10.573], [13.778, 10.378, 2.628], [10.525, 12.994, 4.292], [11.428, 3.536, 6.2], [5.25, 10.716, 13.169], [1.896, 3.12, 10.848], [7.2, 5.893, 1.206], [3.905, 4.719, 0.152], [11.249, 6.563, 4.751], [12.492, 8.375, 2.005], [1.156, 7.685, 9.976], [2.578, 10.933, 10.677], [0.735, 7.837, 4.806], [3.398, 2.064, 7.985], [4.708, 8.067, 8.99], [2.682, 2.138, 4.746], [6.112, 0.555, 6.536], [13.62, 1.519, 4.263], [5.113, 1.469, 10.506]], "Se": [[6.799, 11.564, 0.53], [1.832, 8.428, 2.608], [2.203, 0.632, 6.44], [2.483, 6.221, 13.242], [6.647, 1.136, 1.441], [12.012, 11.796, 7.794], [13.776, 6.255, 10.876], [2.975, 6.432, 9.136], [0.811, 3.346, 3.914], [13.69, 3.815, 13.826], [5.831, 13.033, 4.372], [0.23, 8.789, 8.108], [12.536, 2.822, 10.366], [6.156, 4.665, 13.691], [10.647, 4.188, 4.12], [3.074, 10.603, 5.565], [7.17, 12.952, 7.844], [4.776, 8.549, 13.954], [5.504, 7.733, 6.778], [8.86, 10.083, 8.921], [0.209, 13.583, 4.183], [9.495, 5.383, 0.524], [9.785, 0.246, 9.926], [12.159, 1.347, 2.402], [12.264, 7.722, 13.982], [3.735, 5.708, 2.298], [4.269, 10.408, 9.059], [9.245, 10.798, 5.191], [13.32, 6.5, 3.283], [9.874, 3.322, 7.978], [1.273, 3.281, 8.642], [12.481, 5.605, 7.01], [3.209, 11.708, 1.933], [11.801, 11.9, 2.255], [6.824, 10.829, 11.369], [12.609, 1.541, 6.399], [8.524, 8.456, 13.227], [10.108, 8.568, 2.459], [3.569, 0.094, 9.506], [11.89, 0.63, 13.031], [6.44, 7.188, 10.38], [8.998, 13.311, 2.404], [13.683, 9.953, 4.944], [6.8, 2.272, 8.986], [5.4, 9.015, 3.49], [6.521, 0.393, 12.053], [4.209, 3.568, 11.104], [3.461, 12.159, 12.541], [10.212, 6.618, 10.255], [7.202, 4.712, 3.318], [10.161, 11.869, 13.123], [1.702, 9.087, 11.808], [8.065, 1.459, 5.18], [3.461, 0.582, 3.154], [3.232, 2.466, 0.248], [4.349, 3.726, 5.38], [8.609, 6.793, 7.005], [0.38, 13.442, 0.417], [0.952, 12.292, 9.621], [12.439, 10.028, 11.196], [1.193, 1.08, 11.856], [9.096, 3.072, 11.942]], "Si": [[10.821, 1.722, 11.331], [8.037, 1.46, 10.739], [13.321, 13.638, 2.199], [4.654, 2.098, 1.99], [7.395, 0.239, 3.428], [10.12, 7.545, 0.414], [8.238, 10.851, 13.147], [3.316, 9.978, 3.35], [5.033, 4.091, 3.227], [13.485, 2.088, 12.342]]}}, "structure_relaxed_by_dft": {"cubic_cell_side_angstrom": 14.341, "positions_angstrom": {"Ge": [[13.658, 10.757, 9.256], [6.614, 8.435, 0.805], [10.399, 5.673, 8.117], [10.748, 9.82, 7.205], [5.428, 9.901, 5.664], [8.463, 7.827, 9.142], [7.223, 11.714, 5.889], [1.149, 11.177, 0.648], [0.767, 4.88, 12.342], [10.711, 11.583, 10.653], [13.92, 10.488, 2.616], [10.634, 13.091, 4.304], [11.483, 3.504, 6.211], [5.245, 10.737, 13.203], [1.941, 3.2, 11.003], [7.235, 5.85, 1.358], [3.716, 4.841, 0.34], [11.299, 6.557, 4.761], [12.569, 8.482, 1.947], [1.196, 7.737, 9.981], [2.663, 11.022, 10.666], [0.675, 7.864, 4.775], [3.382, 2.114, 8.102], [4.758, 8.156, 8.974], [2.689, 2.109, 4.884], [6.048, 0.502, 6.516], [13.716, 1.513, 4.325], [5.163, 1.546, 10.631]], "Se": [[6.889, 11.021, 0.721], [1.787, 8.483, 2.57], [2.197, 0.607, 6.585], [2.185, 6.289, 13.6], [6.654, 1.19, 1.486], [12.101, 11.893, 7.88], [13.873, 6.344, 10.919], [3.043, 6.5, 9.172], [0.835, 3.369, 4.079], [13.564, 3.796, 13.774], [5.909, 13.087, 4.353], [0.258, 8.868, 8.127], [12.678, 2.67, 10.287], [5.994, 5.061, 13.848], [10.739, 4.165, 4.118], [3.139, 10.61, 5.501], [7.213, 12.999, 7.81], [4.656, 8.504, 13.744], [5.551, 7.799, 6.763], [8.875, 10.147, 8.96], [0.262, 13.659, 4.243], [9.49, 5.448, 0.703], [9.791, 0.246, 9.904], [12.291, 1.346, 2.433], [12.25, 7.691, 14.009], [3.644, 5.761, 2.511], [4.413, 10.518, 9.102], [9.38, 10.829, 5.205], [13.344, 6.559, 3.22], [9.933, 3.368, 8.002], [1.311, 3.385, 8.791], [12.553, 5.621, 6.953], [3.254, 11.749, 1.903], [11.899, 11.991, 2.285], [6.901, 10.977, 11.51], [12.66, 1.513, 6.448], [8.506, 8.286, 13.236], [10.152, 8.762, 2.388], [3.643, 0.14, 9.64], [11.983, 0.519, 12.989], [6.5, 7.222, 10.332], [9.081, 13.438, 2.424], [13.704, 10.0, 4.938], [6.802, 2.333, 9.048], [5.4, 8.932, 3.422], [6.631, 0.504, 12.153], [4.26, 3.655, 11.278], [3.482, 12.237, 12.61], [10.281, 6.697, 10.228], [7.138, 4.858, 3.483], [10.272, 11.653, 13.299], [1.794, 9.161, 11.786], [8.008, 1.552, 5.2], [3.504, 0.599, 3.256], [3.254, 2.542, 0.355], [4.363, 3.723, 5.533], [8.697, 6.855, 6.962], [0.41, 13.568, 0.434], [1.039, 12.404, 9.636], [12.606, 10.19, 11.276], [1.279, 1.127, 11.98], [9.273, 3.099, 11.919]], "Si": [[10.928, 1.655, 11.294], [8.11, 1.529, 10.753], [13.453, 13.708, 2.246], [4.676, 2.139, 2.105], [7.463, 0.263, 3.454], [10.142, 7.62, 0.437], [8.36, 10.651, 13.219], [3.33, 9.992, 3.289], [4.953, 4.119, 3.373], [13.562, 2.018, 12.321]]}}, "run_times": ["melt and quench on a learned NEP in LAMMPS, and an anneal on PET-MAD-S 1.6, 6 runs (100 atoms): 1,130 to 1,164 s each on 4 vCPUs (AMD EPYC).", "r²SCAN+rVV10 relaxation in VASP, 6 runs (100 atoms): 545 to 2,045 s each on 16 vCPUs (AMD EPYC, Intel Xeon).", "r²SCAN response to a field in VASP, 4 runs (100 atoms): 1,710 to 2,395 s each on 16 vCPUs (AMD EPYC).", "r²SCAN+rVV10 force constants in VASP, 4 runs (100 atoms): 532 to 574 s each on 16 vCPUs (AMD EPYC, Intel Xeon).", "r²SCAN+rVV10 elastic constants in VASP, 6 runs (100 atoms): 756 to 1,268 s each on 16 vCPUs (AMD EPYC, Intel Xeon).", "HSE06 levels in VASP, 4 runs (100 atoms): 161 to 268 s each on 16 vCPUs (AMD EPYC, Intel Xeon).", "r²SCAN optical spectrum in VASP, 4 runs (100 atoms): 432 to 585 s each on 16 vCPUs (AMD EPYC, Intel Xeon)."]}